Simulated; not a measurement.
{"formula": "CsSrVSe4", "space_group": "P2_1/m", "property": "refractive index and optical absorption", "method": {"name": "r²SCAN+rVV10 by independent particles, moved to HSE06's gap, without excitons, local fields, phonons or spin–orbit coupling", "program": "dft", "known_error": "In our tests on 54 crystals with direct gaps over 1.2 eV, it missed the refractive index measured below the gap by 3% on average, while Abbe numbers were about a quarter too high, and absorption near the edge was often only half the measured."}, "notes": ["The onsets share the error of HSE06's gap. We have no test on such crystals, and in our tests on other compounds of early transition metals HSE06 was usually wider than the measured gap, mostly an edge of absorption, by 0.4 to 1.0 eV.", "Coordinates of k are in the reciprocal axes of the conventional cell.", "The remaining notes are on the crystal's structure and ground state.", "The gap in r²SCAN+rVV10 is typically 20 to 30% too narrow, by our tests."], "caution": "Some of these results are doubtful; see the notes after them.", "values": {"refractive_index_at_long_wavelengths": 2.46, "electronic_permittivity": 6.05, "refractive_index_at_589_nm": 3.07, "refractive_index_at_589_nm_by_polarisation": {"at 45° from c": 2.72, "at 25° from a": 3.2, "along b": 3.26}, "birefringence_at_long_wavelengths": 0.135, "birefringence_at_589_nm": 0.544, "abbe_number": null, "onset_of_direct_absorption_at_1_per_μm_eV": 2.09, "onset_above_band_gap_eV": 0.23, "onset_of_direct_absorption_at_10_per_μm_eV": 2.3, "direct_absorption_at_589_nm_per_μm": 1.4, "efficiency_of_an_ideal_solar_cell_0.5_μm_thick_by_direct_absorption_percent": 18.7}, "structure": {"cell": {"a": 6.677, "b": 7.067, "c": 9.96, "beta": 110.24}, "sites": [["Cs", "2e", 0.1964, 0.25, 0.42], ["Sr", "2e", 0.2799, 0.25, 0.9661], ["V", "2e", 0.6824, 0.25, 0.8113], ["Se", "2e", 0.8723, 0.25, 0.0493], ["Se", "2e", 0.893, 0.25, 0.676], ["Se", "4f", 0.4625, 0.5058, 0.7616]], "relaxed_in": "r²SCAN+rVV10", "starting_structure": "a calculated one from the Alexandria database"}, "ground_state": {"method": "r²SCAN+rVV10", "program": "dft", "energy_above_hull_meV_per_atom": 0, "magnetic_order": "none"}, "notes_on_the_results": {"notes": ["Every transition is moved up by 0.62 eV, which makes the least direct gap 1.98 eV, as in HSE06. The band gap in HSE06 is 1.86 eV, and without phonons nothing is absorbed between the two.", "The transition across r²SCAN+rVV10's least direct gap, at a point near k = (0.25, 0, −0.13), is forbidden or nearly so: its Kane energy 2|p|²/m is under 0.01 eV. The first transition at that point whose mean Kane energy is 1 eV or more lies 2.00 eV higher.", "Some polarisation reaches 1 per μm at 2.05 eV, and at 2.38 eV all of them do, a spread of 0.33 eV. The first polarisation lies along b and the last at 52° from a, 90° apart.", "Up to 9 eV, the mean ε₂, smoothed by 0.1 eV, has peaks of 5.1 at 2.6 eV, 7.2 at 3.9 eV, 5.7 at 4.8 eV and 4.3 at 8.0 eV.", "Light of 589 nm lies above the direct gap, so the index there is the real part of a complex one, which we haven't tested and which can change fast with the wavelength. The mean index rises by 0.3874 from 656 to 486 nm, for an Abbe number of 5.4, which doesn't count, since the crystal absorbs at or near those wavelengths.", "Sunlight (AM1.5G) offers 17.9 mA/cm² above the band gap of 1.86 eV, of which a film 500 nm thick on a mirror, with no reflection at its front, absorbs 13.0 by direct transitions. With only the radiative loss of a perfect absorber with that gap, a film's efficiency would be 18.7%."]}, "run_times": {"this_property": ["HSE06 single point with band energies (14 atoms, 36 k-points, bands at 6 k-points): 37 s on 32 vCPUs (Intel Xeon).", "r²SCAN+rVV10 single point with independent-particle optics (14 atoms, 36 k-points, 193 bands, k·p interpolation between the k-points): 2.5 min on 4 vCPUs (Intel Xeon).", "r²SCAN+rVV10 single point with independent-particle optics (14 atoms, 36 k-points, 1 k-point for the optics, 43 empty bands): 66 s on 4 vCPUs (Intel Xeon).", "Together these used 34 vCPU-minutes."]}}